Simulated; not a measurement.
{"formula": "AgAlGe2O6", "space_group": "C2/c", "property": "point defect", "of": {"defect": "Ga on Ge's site"}, "method": {"name": "HSE06 supercell at one k-point, with the atoms held where r²SCAN left them after a search in PBEsol, and corrected for its size", "program": "VASP 6.6.1, with our DFT code for the band gap and the permittivities, and pydefect 0.10.1 for the correction", "known_error": "Only two deep acceptors' levels were checked, which were 0.06 and 0.13 eV deeper than measured; it binds localised holes less deeply than our study in r²SCAN, by up to 2 eV in the widest gaps."}, "notes": ["Charges from +1 to −1 were calculated, in a supercell of 80 atoms whose images lie 10.2 Å apart. There, at one mean-value k-point, away from Γ, VASP relaxed eleven defect structures with PBEsol, and then, with r²SCAN, the best at each charge that the defect held. A relaxation stops, often at its first step in the second functional, once it is predicted to gain under 4 meV more in the first or 8 meV in the second, and that gain is counted. One that runs out of steps may have up to 50 meV left. The size correction (after Kumagai and Oba) uses a static permittivity of 6.1 to 8.9 by axis.", "Only the nearest neighbours are listed, so longer bonds may be left out.", "The remaining notes are on the crystal's structure and ground state.", "r²SCAN puts Cu's and Ag's filled d levels too high, so such a compound's gap is typically 0.8 to 1.5 eV too narrow, and can close."], "caution": "Some of these results are doubtful; see the notes after them.", "structure": {"cell": {"a": 9.997, "b": 10.932, "c": 5.432, "beta": 112.04}, "sites": [["Ag", "4e", 0, 0.0978, 0.25], ["Al", "4e", 0, 0.7855, 0.25], ["Ge", "8f", 0.1907, 0.417, 0.1875], ["O", "8f", 0.0928, 0.2894, 0.045], ["O", "8f", 0.1233, 0.1125, 0.6932], ["O", "8f", 0.1537, 0.4577, 0.4688]], "relaxed_in": "r²SCAN", "starting_structure": "a calculated one from the Alexandria database"}, "values": {"host_band_gap_eV": 3.24, "stable_charges": [0, -1], "further_charges_may_be_stable": true, "transition_levels": [{"charges": "0/-1", "above_valence_band_eV": 0.64, "below_conduction_band_eV": 2.6}]}, "ground_state": {"method": "r²SCAN", "program": "our DFT code", "energy_above_hull_meV_per_atom": 75, "magnetic_order": "none"}, "notes_on_the_results": {"notes": ["VASP then ran HSE06 on two of the defect's structures and on the perfect cell, with the atoms held. Those are the states that were stable in r²SCAN or might become so, and the hybrid hasn't tested any other charge. The valence-band top is the perfect cell's highest level, moved by r²SCAN's step from its k-point to the true top, and the gap of 3.2 eV is HSE06's by our DFT code.", "As the Fermi level rises through the gap, the defect's charge goes from 0 to −1. (0/−1) lies 0.64 eV above the valence-band top and 2.60 eV below the conduction-band bottom. No positive state was found to be stable in the gap (but no starting structure put a second hole into the first one's distortion).", "Counting from the valence-band top, the study from r²SCAN's energies, in the same gap, has (0/−1) at 1.42 eV. That study's energy at a charge of 0 isn't plain r²SCAN's, whose self-interaction tends to spread a carrier. The trapped hole's energy is taken from its orbital, as calculated in the same structure without that carrier.", "At a charge of −1, it has 4 O at 1.80 to 1.86 Å, where Ge had 4 O at 1.71 to 1.76 Å. At a charge of 0, with one unpaired electron and 51% of the atoms' spin on one Ag, it has 4 O at 1.84 Å, where Ge had 4 O at 1.71 to 1.76 Å.", "With self-interaction taken out, the study in r²SCAN traps a hole 1.42 eV from the valence-band top, at a charge of 0. Methods can differ by half an eV or more on such a carrier, even on one structure.", "HSE06 often makes so wide a gap too narrow, by a few tenths of an eV or, in the widest, by over 2 eV, so levels may lie further from one edge or both than is given, and one just inside the true gap may be missed."]}, "run_times": {"this_property": ["Our DFT code, r²SCAN single point (20 atoms, 36 k-points): 11 s on 4 vCPUs (AMD EPYC).", "Our DFT code, HSE06 single point with band energies (20 atoms, 36 k-points, bands at 1 k-point): 84 s on 16 vCPUs (AMD EPYC).", "Our DFT code, r²SCAN single point with band energies (20 atoms, 75 k-points, bands at 4 k-points): 15 s on 4 vCPUs (AMD EPYC).", "Our DFT code, r²SCAN DFPT Γ-point phonons, permittivity and Born charges with their ground state (20 atoms, 60 k-points, further k-points of its own for the field's response): 91 s on 16 vCPUs (AMD EPYC).", "pydefect, finite-size charge corrections, 20 runs: 2 to 3 s each on 4 vCPUs (AMD EPYC), summing to 51 s.", "Its runs, timed or not, include those on the perfect crystal, and the semilocal search for the defect's structures."]}}